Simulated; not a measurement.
{"step": "CH3NH2* → CH3* + NH2*", "face": "RuAl(100)", "about": "Part of a network of reactions for the thermal atomic layer deposition of RuAl on itself. The slab was cut from the crystal at rev-vdW-DF2's lattice (a = 2.993 Å), and is 8.8 Å thick, with its lowest 57% of atoms held and Al outermost. In rev-vdW-DF2 it had the lowest surface energy of 8 endings of 5 low-index faces that aren't polar, each in its smallest cell, at chemical potentials midway between those of the film's equilibria with its two neighbouring solids. In rev-vdW-DF2's tests of this slab with Cl, CO and an adatom, a finer k-mesh than the energies' moved an energy of adsorption by up to 0.02 eV (0.9%), a wider cell (where the site was the same) by 0.02 eV (0.9%), and more held layers by 0.02 eV (1.2%), where the percentages are of those energies' mean size.", "method": "Plane-wave PAW DFT in our DFT code. rev-vdW-DF2 made the structures and vibrations, from starts that learned potentials proposed, and r²SCAN+rVV10, optB88-vdW and RPBE are single points on those structures. optB88-vdW is close kin to rev-vdW-DF2, so their agreement shows little, and RPBE has no dispersion, so it binds large fragments too weakly. A star marks what is adsorbed. Each fragment is alone in its cell on a clean face, where a film that grows is crowded and rough. Energies are electronic, with no zero-point energy unless they say so. The slab is Al48Ru36, with its lowest 48 atoms held, in a cell of 1.07 nm² by 25 Å, with a dipole correction. Its k-mesh is 2×2 shifted for structures and 3×3 for energies, which are extrapolated from a Gaussian smearing of 0.2 eV. Each energy had a search for lower electronic states. rev-vdW-DF2's also tested for a magnet, and the other methods have spin only where it found one. Wavenumbers are with the slab held still, so by the reduced mass the stretch of a bond to one of its atoms is too low, by up to about half where that atom is much the lighter. Reactants and products are each at their lowest found, and apart, from runs that aren't among those timed here. Free molecules and solids were relaxed in rev-vdW-DF2 too, in cells and meshes of their own, and each method has one cutoff for them and the slab. Atoms count as bonded within 1.22 times the sum of their covalent radii plus 0.1 Å, and hollows of different stacking aren't told apart.", "search": "The learned potential PET-MAD began 18 scans and 40 guesses with the bonds half made, and refined the lowest, which it also tried at 24 other places. Another learned potential climbed from 32 copies of the lowest tops. DFT tried 3 of the lowest paths, and a lower one may exist. Moves between sites and conformers are taken to be faster than the step. One calculator jumped between all these structures, which is the likely cause of any warning on its trajectory's energy.", "known_errors": ["Against 15 barriers of small molecules on Ru, Rh, Ir and NiAl, derived from measurements (three are those of functionals that match molecular beams, one of them RPBE), the mean absolute error was 0.41 eV (46% of the mean size) in rev-vdW-DF2, 0.50 (55%) in r²SCAN+rVV10, 0.35 (39%) in optB88-vdW and 0.16 (18%) in RPBE. On average rev-vdW-DF2 put the 7 from the gas 0.56 eV (77%) too low, the 5 splittings on the surface 0.29 eV (31%) too low and the 3 recombinations 0.28 eV (22%) too high. In rev-vdW-DF2, 29 differences between them of over 0.2 eV (0.87 on average) were 58% off, and 86% had the right sign. So rev-vdW-DF2 missed our pass mark (0.2 eV and 25%, with differences under 50% off and 85% right in sign). RPBE met it. Trends between faces are barely tested. No measured case had a halogen, a precursor or a large ligand, or was on Mo or a silicide.", "A random 162 steps were searched again on PET-MAD alone, about three times as hard and from another seed. In rev-vdW-DF2 its top was over 0.1 eV lower (about 14% of a typical barrier) in 24, and that much higher in 11. Only 10 of the lower ones were converged saddles that lead to the products, and those were at most 0.5 eV lower.", "As a test of the program alone, VASP made r²SCAN+rVV10 single points on the same structures for 1099 steps of smaller fragments without spin. Its barriers differed from our DFT code's by a mean 0.004 eV (0.6% of their mean size), and by at most 0.03."], "outcome": "The top is a saddle that was converged on DFT's forces, with a negative curvature along its mode. DFT relaxations from its two sides gave the structures before and after it. Those could stop at 0.05 eV/Å, so either may be a shelf and no true minimum.", "top_above_the_reactants_eV": {"rev-vdW-DF2": 1.81, "r²SCAN+rVV10": 1.93, "optB88-vdW": 1.73, "RPBE": 1.81, "range": "0.20 eV, 11% of their mean size (0.20 eV without RPBE)"}, "top_above_the_free_molecule_eV": {"rev-vdW-DF2": 0.69, "r²SCAN+rVV10": 0.73, "optB88-vdW": 0.59, "RPBE": 1.19, "range": "0.60 eV, 75% of their mean size (0.14 eV without RPBE)", "signs": "agree"}, "reaction_energy_eV": {"rev-vdW-DF2": -0.91, "r²SCAN+rVV10": -0.77, "optB88-vdW": -1.04, "RPBE": -0.96, "range": "0.27 eV, 29% of their mean size (0.27 eV without RPBE)", "signs": "agree"}, "rates": {"about": "By transition-state theory, at kT/h over the highest in free energy of the top and the two sides, with no tunnelling, diffusion or count of equivalent paths. Where two fragments meet, a constant is per site, and is to be multiplied by both coverages. The adsorbate's atoms vibrate harmonically on a rigid slab, with imaginary modes and those under 50 cm⁻¹ raised to that, which understates the entropy of what is loosely bound.", "°C": [200, 300, 400], "forward": {"rev-vdW-DF2_zero_point_change_to_the_top_eV": -0.2, "rev-vdW-DF2_prefactor_over_the_top_at_300_°C_per_s": "1.0e+13", "log10_rate_constant_per_s": {"rev-vdW-DF2": [-4.2, -1.1, 1.1], "r²SCAN+rVV10": [-5.6, -2.2, 0.2], "optB88-vdW": [-3.4, -0.4, 1.7], "RPBE": [-4.2, -1.1, 1.1], "range": [2.2, 1.8, 1.5], "range_without_RPBE": [2.2, 1.8, 1.5]}}, "backward": {"rev-vdW-DF2_zero_point_change_to_the_top_eV": -0.04, "rev-vdW-DF2_prefactor_over_the_top_at_300_°C_per_s": "6.9e+12", "log10_rate_constant_per_s": {"rev-vdW-DF2": [-15.7, -10.7, -7.1], "r²SCAN+rVV10": [-15.5, -10.5, -7.0], "optB88-vdW": [-16.2, -11.1, -7.5], "RPBE": [-16.3, -11.1, -7.5], "range": [0.8, 0.6, 0.5], "range_without_RPBE": [0.7, 0.6, 0.5]}}, "from_the_gas": {"about": "Of an ideal gas that is trapped at every collision, and then either leaves or takes this step, on 15 sites a nm².", "collisions_per_site_and_s_at_10_Pa": [14000.0, 13000.0, 12000.0], "log10_chance_per_collision": {"rev-vdW-DF2": [-9.9, -8.6, -7.6], "r²SCAN+rVV10": [-10.2, -8.9, -7.9], "optB88-vdW": [-8.8, -7.7, -6.9], "RPBE": [-15.2, -13.0, -11.3], "range": [6.4, 5.3, 4.4], "range_without_RPBE": [1.4, 1.2, 1.0]}}}, "in_rev-vdW-DF2": {"apart": {"CH3NH2*": "N to 1 Al", "CH3*": "C to 1 Al", "NH2*": "N to 2 Al"}, "along_the_path": {"before": {"eV_against_the_top_on_the_structures_mesh": -1.83, "parting_C1–N5_Å": 1.48, "bonded": "N to 1 Al"}, "top": {"eV_against_the_top_on_the_structures_mesh": 0.0, "parting_C1–N5_Å": 2.28, "bonded": "N to 1 Al"}, "after": {"eV_against_the_top_on_the_structures_mesh": -2.7, "parting_C1–N5_Å": 4.55, "bonded": "C to 1 Al; N to 2 Al"}}, "at_the_top": {"bonds_to_the_slab_Å": {"N5–Al(s)": [1.92]}, "own_bonds_Å": {"C1–H2": 1.08, "C1–H3": 1.09, "C1–H4": 1.08, "N5–H6": 1.02, "N5–H7": 1.02}, "bader_charge_e": -0.74, "bader_charges_e": {"C1": -0.2, "H2": 0.01, "H3": 0.02, "H4": 0.01, "N5": -1.27, "H6": 0.34, "H7": 0.34}, "work_function_eV": {"clean": 3.36, "with_it": 3.27}, "moment_of_the_cell_μB": 0.51, "largest_move_of_a_slab_atom_Å": 0.22, "wavenumbers_cm-1": "455i 91 105 140 167 245 440 441 572 583 632 673 700 1334 1368 1507 2981 3136 3197 3382 3479", "structure_Å": "C1 0.00 0.00 2.67; H2 0.76 -0.55 2.14; H3 0.24 0.34 3.69; H4 -0.81 0.50 2.16; N5 -1.23 -1.84 2.13; H6 -0.71 -2.56 2.65; H7 -2.09 -1.65 2.65; Al(s) -1.19 -1.79 0.22"}}, "notes": ["No barrier was sought between the gas and its adsorbed state."], "doubts": ["Some of these results are doubtful; see the notes after them."], "notes_on_the_results": {"doubts": ["CH3NH2* had the program's warning on its electronic state: density in vacuum."]}, "run_times": ["a search for a fragment's poses with the learned potential PET-MAD (91 atoms): 113 s on 16 vCPUs (AMD EPYC).", "a search for a step's saddles with the learned potential PET-MAD (91 atoms): 594 s on 16 vCPUs (AMD EPYC).", "rev-vdW-DF2 search for a saddle and its ends in our DFT code, with the learned potential PET-MAD choosing the steps, 2 runs (91 atoms): 656 to 766 s each on 16 vCPUs (AMD EPYC).", "rev-vdW-DF2 relaxation of a slab in our DFT code (84 atoms): 28 s on 16 vCPUs (AMD EPYC).", "rev-vdW-DF2 single point on a slab in our DFT code, with a search for lower electronic states, 3 runs (84 to 91 atoms): 19 to 597 s each on 16 vCPUs (AMD EPYC).", "r²SCAN+rVV10 single point on a slab in our DFT code, with a search for lower electronic states, 2 runs (84 to 91 atoms): 89 to 318 s each on 16 vCPUs (AMD EPYC).", "optB88-vdW single point on a slab in our DFT code, with a search for lower electronic states, 2 runs (84 to 91 atoms): 42 to 282 s each on 16 vCPUs (AMD EPYC).", "RPBE single point on a slab in our DFT code, with a search for lower electronic states, 2 runs (84 to 91 atoms): 21 to 213 s each on 16 vCPUs (AMD EPYC).", "searches for saddles and their ends with a learned potential, and not DFT (91 atoms): 12 s on one shared H100.", "rev-vdW-DF2 force constants of an adsorbate by finite differences in our DFT code, 2 runs (91 atoms): 302 to 417 s each on 16 vCPUs (AMD EPYC)."]}